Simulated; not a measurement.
{"formula": "C20H16F8I4O4", "space_group": "P-1", "property": "Bader charges", "method": {"name": "r²SCAN+rVV10, with Bader's analysis of the density", "program": "our DFT code", "known_error": "In our tests on over 100 crystals, our DFT code's and VASP's mean charges of an element differed by 0.01 e in the median, and by about 0.3 e at most, in perchlorates, where our DFT code's match a calculation with all the electrons."}, "notes": ["Sites are numbered by element in the order of the structure's list, and are given only where an element's atoms differ by 0.05 e or more.", "A Bader charge is not an oxidation state: in a salt it's usually smaller, and in an alloy it also counts how the atoms share the space.", "Our own script averages the atoms' charges, and gives any maximum of the density on a bond between two like atoms of a non-metal or metalloid to those atoms.", "The values leave out spin–orbit coupling.", "The remaining notes are on the crystal's structure and ground state.", "In a crystal of molecules, the gap in r²SCAN+rVV10 was typically 35 to 45% narrower than by G₀W₀ in our tests."], "values": {"mean_charges_e": {"C": 0.41, "H": 0.04, "O": -1.13, "I": 0.28, "F": -0.68}, "charges_of_unlike_sites_e": {"C1": 0.6, "C2": -0.16, "C3": 0.63, "C4": 0.49, "C5": 0.49, "C6": 0.48, "C7": 0.63, "C8": 0.61, "C9": 0.5, "C10": -0.17}, "mean_basin_volumes_Å3": {"C": 8.1, "H": 6.7, "O": 12.7, "I": 44.1, "F": 15.5}}, "structure": {"cell": {"a": 7.275, "b": 8.366, "c": 12.063, "alpha": 94.16, "beta": 104.38, "gamma": 112.35}, "sites": [["C", "2i", 0.029, 0.0947, 0.1051], ["C", "2i", 0.068, 0.0874, 0.9122], ["C", "2i", 0.097, 0.1814, 0.0195], ["C", "2i", 0.1305, 0.3287, 0.4911], ["C", "2i", 0.2173, 0.4539, 0.4148], ["C", "2i", 0.3513, 0.1771, 0.5389], ["C", "2i", 0.3748, 0.8225, 0.9674], ["C", "2i", 0.4099, 0.9111, 0.0775], ["C", "2i", 0.4151, 0.7575, 0.4196], ["C", "2i", 0.4651, 0.91, 0.8882], ["H", "2i", 0.0207, 0.2007, 0.4368], ["H", "2i", 0.0457, 0.3781, 0.5374], ["H", "2i", 0.0896, 0.4471, 0.3407], ["H", "2i", 0.2803, 0.0586, 0.574], ["H", "2i", 0.2965, 0.1424, 0.4436], ["H", "2i", 0.3269, 0.4196, 0.3812], ["H", "2i", 0.3559, 0.7044, 0.3261], ["H", "2i", 0.3714, 0.8672, 0.4343], ["O", "2i", 0.2915, 0.31, 0.5775], ["O", "2i", 0.3206, 0.6276, 0.4821], ["I", "2i", 0.165, 0.2113, 0.7802], ["I", "2i", 0.4114, 0.7765, 0.723], ["F", "2i", 0.0563, 0.1921, 0.2056], ["F", "2i", 0.1895, 0.3563, 0.0424], ["F", "2i", 0.2499, 0.6517, 0.9386], ["F", "2i", 0.3188, 0.8198, 0.1498]], "relaxed_in": "r²SCAN+rVV10", "starting_structure": "a measured one from the Crystallography Open Database"}, "ground_state": {"method": "r²SCAN+rVV10", "program": "our DFT code", "energy_above_hull_meV_per_atom": 377, "magnetic_order": "none"}, "notes_on_the_results": {"notes": ["The basins leave out 4% of the cell, where the density is under 0.001 electrons per bohr³.", "The remaining notes are on the crystal's structure and ground state.", "Its volume ends 7% smaller than in the measured structure from which it began. The calculation leaves out thermal and zero-point expansion."]}, "run_times": {"this_property": ["Our DFT code, r²SCAN+rVV10 single point with Bader charges (52 atoms, 75 k-points): 56 s on 16 vCPUs (Intel Xeon)."]}}